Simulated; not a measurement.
{"material": "P4/nmm PaAs₂(001) on Im-3m Nb(110)", "family": "joints between two conductors", "design": {"substrate": "Nb", "film": "PaAs2", "fit": 1}, "method": "One abrupt interface between two stoichiometric slabs in vacuum, at 0 K, with the film strained to the substrate. Indices are on the axes of each space group's standard setting. Each crystal was relaxed beforehand in r²SCAN+rVV10 in VASP. The learned potential PET-MAD ranked its faces and endings, and with D3 chose the arrangement, and but for magnetic metals and some other magnets set the film's thinning and inner displacements and each slab's far face, which DFT holds as they are. r²SCAN+rVV10 in our DFT code (PAW, 480 eV, dipole correction) relaxed up to 6 Å on each side of the interface, and the same atoms of each slab alone, for up to three pairs of endings. The values are those of the pair with the highest work of separation less the cost of its two cuts, which is the potential's less what the bare slabs gain in DFT.", "check_against_measurements": {"summary": "The works were compared with published values for 30 pairs. The 6 pairs of solid elements, whose values rest on estimated surface energies, were 0.27 J/m² off (root mean square), but the 24 of a metal on a carbide, nitride or boride, mostly measured as liquid drops and then raised by 28% (the median by which the solid metals' calculated surface energies exceed their liquids' measured surface tensions), were 1.3 J/m² too high on average, and their differences hardly beat predicting none (1.15 against 1.26 J/m²). The work functions of 41 faces, nearly all of elements, were 0.31 eV off, and 0.11 eV too low on average. Works between other compounds, and the distance, are unchecked. About a fifth of the library was added after this comparison: most of its magnets, ordered alloys and semimetals, every crystal of over 24 atoms, and those with Pr, Nd or a noble gas.", "properties": {"work of separation": {"bar": "missed, with an error in a change of 1.18 J/m², against a bar of 0.45 and 1.44 for predicting no change", "least_change_taken_as_resolved": "1.45 J/m²"}, "contact potential": {"bar": "missed, with an error in a change of 0.41 eV, against a bar of 0.30 and 0.82 for predicting no change", "least_change_taken_as_resolved": "0.45 eV"}}}, "warnings": ["Nothing tests how far the two crystals would react in time, or whether this interface could be grown. Other faces, endings or oxygen contents can give very different values."], "substrate": {"formula": "Nb", "space_group": "Im-3m", "lattice_lengths_A": [3.294, 3.294, 3.294], "face": "(110)", "cells_in_the_ending": 1, "outer_planes_before_relaxing": "Nb, Nb at 2.3 Å", "bare_work_function_eV": 4.7}, "film": {"formula": "PaAs2", "space_group": "P4/nmm", "lattice_lengths_A": [3.998, 3.998, 8.139], "face": "(001)", "cells_in_the_ending": 1, "outer_planes_before_relaxing": "As, Pa at 0.7 Å, As₂ at 2.9 Å", "on_the_relaxed_bare_face": "each element's outermost atom lies at a depth of 0.0 Å for As and 0.9 Å for Pa", "note": "The lattice lengths are the unstrained crystal's, and the bare levels the strained film's.", "bare_work_function_eV": 4.65}, "fit": "3 cells of PaAs₂(001) on 6 of Nb(110), with [110] along [1-1-1], in 46.0 Å² and 66 atoms; the film is strained by +0.9% and −4.9% in the plane and +2.0% along its normal", "values": {"work_of_separation_J_per_m2": 3.33, "shortest_distance_across_A": 2.6, "contact_potential_eV": -0.05}, "standard_errors": {}, "definitions": {"work_of_separation_J_per_m2": "The energy to part the interface into two relaxed slabs, with the film still strained.", "shortest_distance_across_A": "The shortest distance between an atom of the substrate and one of the film.", "contact_potential_eV": "The film's work function less the substrate's, on the bare faces that join."}, "search": ["the learned potential PET-MAD, with D3's dispersion, relaxed 32 placings, and has a work of separation of 3.51 J/m² for this one", "PaAs₂ ends, before relaxing and in one cell of its face, in As, Pa at 0.7 Å, As₂ at 2.9 Å"], "other_endings": [], "bonding": "shortest distance across 2.60 Å (As–Nb, the film's atom first); contacts within 1.17 times their covalent radii and 0.7 Å of both atoms' shortest: As–Nb 21.7 per nm² at 2.60–2.92 Å", "structure": {"cell_A": [[5.706, 0.0, 0.0], [-2.853, 8.069, 0.0], [0.0, 0.0, 40.32]], "symbols": "Nb Nb Nb Nb Nb Nb Nb Nb Nb Nb Nb Nb Nb Nb Nb Nb Nb Nb Nb Nb Nb Nb Nb Nb Nb Nb Nb Nb Nb Nb As Pa As As Pa As As Pa As As Pa As As Pa As As Pa As As Pa As As Pa As As Pa As As Pa As As Pa As As Pa As", "substrate_atoms": 30, "positions_from_the_learned_potential_A": [[2.85, 8.07, 7.27], [0.95, 1.34, 9.49], [0.0, 0.0, 11.84], [0.96, 1.36, 14.17], [2.72, 8.01, 16.55], [4.75, 2.69, 7.27], [-0.0, 4.03, 9.49], [4.75, 2.69, 11.84], [0.03, 4.0, 14.15], [-0.77, 2.67, 16.58], [3.8, 5.38, 7.27], [-0.95, 6.72, 9.49], [-1.9, 5.38, 11.84], [-0.96, 6.78, 14.15], [-1.86, 5.41, 16.38], [-0.0, 8.07, 7.27], [3.8, 1.34, 9.49], [2.85, 0.0, 11.84], [3.82, 1.36, 14.22], [2.71, 0.06, 16.58], [1.9, 2.69, 7.27], [2.85, 4.03, 9.49], [1.9, 2.69, 11.84], [2.9, 4.04, 14.14], [2.08, 2.79, 16.55], [0.95, 5.38, 7.27], [1.9, 6.72, 9.49], [0.95, 5.38, 11.84], [1.88, 6.74, 14.13], [0.93, 5.39, 16.36], [-1.86, 6.74, 33.05], [3.84, 4.05, 32.23], [2.41, 5.38, 29.95], [-0.45, 5.38, 29.95], [-1.86, 6.74, 27.66], [3.84, 4.05, 26.9], [-1.86, 6.74, 24.7], [3.84, 4.05, 23.95], [2.41, 5.38, 21.65], [-0.44, 5.38, 21.68], [-1.76, 6.74, 19.4], [3.68, 4.0, 18.52], [0.99, 4.05, 33.05], [0.99, 1.36, 32.23], [-0.44, 2.7, 29.95], [2.41, 2.69, 29.95], [0.99, 4.05, 27.66], [0.99, 1.36, 26.9], [0.99, 4.05, 24.7], [0.99, 1.36, 23.95], [-0.44, 2.68, 21.67], [2.37, 2.71, 21.66], [0.88, 4.05, 19.39], [0.98, 1.36, 18.44], [3.84, 1.36, 33.05], [0.99, 6.74, 32.23], [2.41, 0.01, 29.95], [2.41, 8.07, 29.95], [3.84, 1.36, 27.66], [0.99, 6.74, 26.9], [3.84, 1.36, 24.7], [0.99, 6.74, 23.95], [-0.45, 8.07, 21.67], [2.45, 8.04, 21.66], [3.84, 1.36, 19.45], [1.14, 6.79, 18.51]], "relaxed_positions_A": [[2.85, 8.07, 7.27], [0.95, 1.34, 9.49], [0.0, 0.0, 11.84], [0.96, 1.35, 14.12], [2.74, 8.0, 16.51], [4.75, 2.69, 7.27], [-0.0, 4.03, 9.49], [4.75, 2.69, 11.84], [0.02, 3.99, 14.13], [-0.81, 2.65, 16.55], [3.8, 5.38, 7.27], [-0.95, 6.72, 9.49], [-1.9, 5.38, 11.84], [-0.97, 6.77, 14.13], [-1.86, 5.4, 16.39], [-0.0, 8.07, 7.27], [3.8, 1.34, 9.49], [2.85, 0.0, 11.84], [3.81, 1.35, 14.19], [2.74, 0.05, 16.55], [1.9, 2.69, 7.27], [2.85, 4.03, 9.49], [1.9, 2.69, 11.84], [2.89, 4.05, 14.13], [2.04, 2.77, 16.51], [0.95, 5.38, 7.27], [1.9, 6.72, 9.49], [0.95, 5.38, 11.84], [1.87, 6.72, 14.13], [0.92, 5.38, 16.39], [-1.88, 6.73, 33.1], [3.83, 4.04, 32.28], [2.4, 5.38, 30.0], [-0.46, 5.37, 30.0], [-1.88, 6.73, 27.7], [3.83, 4.04, 26.95], [-1.88, 6.73, 24.75], [3.83, 4.04, 24.0], [2.4, 5.38, 21.7], [-0.45, 5.38, 21.73], [-1.78, 6.72, 19.45], [3.68, 3.97, 18.55], [0.97, 4.04, 33.1], [0.97, 1.35, 32.28], [-0.45, 2.69, 30.0], [2.39, 2.68, 30.0], [0.98, 4.04, 27.7], [0.98, 1.35, 26.95], [0.98, 4.04, 24.75], [0.98, 1.35, 24.0], [-0.44, 2.7, 21.73], [2.37, 2.71, 21.71], [0.88, 4.05, 19.45], [0.97, 1.35, 18.45], [3.83, 1.35, 33.1], [0.97, 6.73, 32.28], [2.4, 0.0, 30.0], [2.39, 8.06, 30.0], [3.83, 1.35, 27.7], [0.98, 6.73, 26.95], [3.83, 1.36, 24.75], [0.98, 6.73, 24.0], [-0.46, 8.06, 21.73], [2.44, 8.05, 21.71], [3.82, 1.35, 19.53], [1.12, 6.8, 18.54]], "largest_force_eV_per_A": 0.045}, "run_times": ["structure search with the learned potential PET-MAD and D3 (66 atoms): 84 s on 16 vCPUs (AMD EPYC).", "r²SCAN+rVV10 relaxation of a slab in our DFT code, 2 runs (36 to 66 atoms): 102 to 838 s each on 16 vCPUs (AMD EPYC).", "r²SCAN+rVV10 single point of a slab in our DFT code, 2 runs (36 to 66 atoms): 101 to 978 s each on 16 vCPUs (AMD EPYC).", "r²SCAN+rVV10 relaxation of a slab in our DFT code (30 atoms): 25 s on 16 vCPUs (Intel Xeon).", "r²SCAN+rVV10 single point of a slab in our DFT code (30 atoms): 9 s on 16 vCPUs (AMD EPYC)."]}